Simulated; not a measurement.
{"formula": "MgGa2S4", "space_group": "R-3m", "property": "refractive index and optical absorption", "method": {"name": "r²SCAN+rVV10 by independent particles, moved to HSE06's gap, without excitons, local fields, phonons or spin–orbit coupling", "program": "dft", "known_error": "In our tests on 54 crystals with direct gaps over 1.2 eV, it missed the refractive index measured below the gap by 3% on average, while Abbe numbers were about a quarter too high, and absorption near the edge was often only half the measured."}, "notes": ["Local fields would lower the index and the absorption most for light polarised perpendicular to its layers. In our tests on four layered semiconductors, that index less the one within the layers was 0.2 to 0.6 too high, so a large birefringence may be half the real one, and a small one many times too small or of the wrong sign.", "The onsets share the error of HSE06's gap. In our tests on 150 semiconductors to which it gave 1 to 4 eV, HSE06 missed the measured gap by 0.3 eV on average, and was up to about 1 eV too narrow in ionic ones.", "The remaining notes are on the crystal's structure and ground state.", "The gap in r²SCAN+rVV10 is typically 20 to 30% too narrow, by our tests."], "values": {"refractive_index_at_long_wavelengths": 2.31, "electronic_permittivity": 5.33, "refractive_index_at_589_nm": 2.41, "refractive_index_at_589_nm_by_polarisation": {"across c": 2.38, "along c": 2.48}, "birefringence_at_long_wavelengths": 0.086, "birefringence_at_589_nm": 0.094, "abbe_number": null, "onset_of_direct_absorption_at_1_per_μm_eV": 3.22, "onset_above_band_gap_eV": 0.93, "onset_of_direct_absorption_at_10_per_μm_eV": 4.43, "direct_absorption_at_589_nm_per_μm": 0, "efficiency_of_an_ideal_solar_cell_0.5_μm_thick_by_direct_absorption_percent": 7.3}, "structure": {"cell": {"a": 3.695, "c": 36.666}, "sites": [["Mg", "3a", 0, 0, 0], ["Ga", "6c", 0, 0, 0.2369], ["S", "6c", 0, 0, 0.1234], ["S", "6c", 0, 0, 0.2963]], "relaxed_in": "r²SCAN+rVV10", "starting_structure": "a calculated one from the Alexandria database"}, "ground_state": {"method": "r²SCAN+rVV10", "program": "dft", "energy_above_hull_meV_per_atom": 10, "magnetic_order": "none"}, "notes_on_the_results": {"notes": ["Every transition is moved up by 0.60 eV, which makes the least direct gap 2.29 eV, as in HSE06. That is also its band gap.", "The transition across r²SCAN+rVV10's least direct gap, at Γ, is weak: its Kane energy 2|p|²/m is 0.63 eV, as a mean over polarisations (0.95 across c and 0.00 along c). That is summed over the 2 transitions within about 0.03 eV of the lowest. The first transition at that point whose mean Kane energy is 1 eV or more lies 0.96 eV higher.", "Direct absorption that is under 1 per μm, but can still matter in a thick piece, begins at the least direct gap of 2.29 eV.", "The polarisations' onsets lie close together: their spread, from where one reaches 1 per μm to where all do, is 0.08 eV.", "Up to 9 eV, the mean ε₂, smoothed, has peaks of 0.66 at 3.6 eV, 14 at 6.3 eV and 10 at 7.8 eV.", "The mean index rises by 0.0794 from 656 to 486 nm, for an Abbe number of 17.8, which doesn't count, since the crystal absorbs at or near those wavelengths.", "Sunlight (AM1.5G) offers 9.1 mA/cm² above the band gap of 2.29 eV, of which a film 500 nm thick on a mirror, with no reflection at its front, absorbs 4.0. With only the radiative loss of a perfect absorber with that gap, a film's efficiency would be 7.3%.", "The remaining notes are on the crystal's structure and ground state.", "The crystal lies 10 meV per atom above another structure of this formula, one from the Materials Project in space group C2/c."]}, "run_times": {"this_property": ["HSE06 single point with band energies (7 atoms, 100 k-points, bands at 3 k-points): 19 s on 16 vCPUs (AMD EPYC).", "r²SCAN+rVV10 single point with independent-particle optics, 2 runs (7 atoms, 128 k-points): 10 s (1 k-point for the optics, 12 empty bands) and 2.6 min (29 empty bands) on 4 vCPUs (AMD EPYC).", "Together these used 16 vCPU-minutes."]}}